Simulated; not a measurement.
{"formula": "Na2Bi(AsO4)(CO3)", "space_group": "P2_1/m", "property": "refractive index and optical absorption", "method": {"name": "r²SCAN with spin–orbit coupling, by independent particles, with the shift that would give HSE06's gap without the coupling, and without excitons, local fields or phonons", "program": "dft", "known_error": "In our tests it missed 15 measured gaps of compounds of Tl, Pb or Bi by 0.4 eV on average, mostly too low, and eight refractive indices were 4% too high."}, "notes": ["Each transition is smeared by 0.1 eV, which limits how well an onset is placed.", "The remaining notes are on the crystal's structure and ground state.", "With spin–orbit coupling a gap in r²SCAN is usually too narrow, so it needn't be nearer the real one than the gap without."], "values": {"refractive_index_at_long_wavelengths": 1.76, "electronic_permittivity": 3.08, "refractive_index_at_589_nm": 1.8, "refractive_index_at_589_nm_by_polarisation": {"along b": 1.78, "at 34° from a": 1.79, "at 35° from c": 1.83}, "birefringence_at_long_wavelengths": 0.051, "birefringence_at_589_nm": 0.051, "abbe_number": 24, "onset_of_direct_absorption_at_1_per_μm_eV": 4.35, "onset_above_band_gap_eV": 0.06, "onset_of_direct_absorption_at_10_per_μm_eV": 4.45, "direct_absorption_at_589_nm_per_μm": 0, "efficiency_of_an_ideal_solar_cell_0.5_μm_thick_by_direct_absorption_percent": 0.0}, "structure": {"cell": {"a": 5.38, "b": 7.096, "c": 9.473, "beta": 90.98}, "sites": [["Na", "4f", 0.2529, 0.0093, 0.2051], ["Bi", "2e", 0.1971, 0.25, 0.6202], ["C", "2e", 0.2478, 0.25, 0.9088], ["As", "2e", 0.7282, 0.25, 0.3934], ["O", "2e", 0.0342, 0.25, 0.8383], ["O", "2e", 0.2591, 0.25, 0.0398], ["O", "2e", 0.4236, 0.25, 0.3578], ["O", "2e", 0.4443, 0.25, 0.829], ["O", "2e", 0.7733, 0.25, 0.574], ["O", "4f", 0.1237, 0.5601, 0.6723]], "relaxed_in": "r²SCAN", "starting_structure": "a calculated one from the Materials Project"}, "ground_state": {"method": "r²SCAN", "program": "dft", "energy_above_hull_meV_per_atom": 15, "magnetic_order": "none"}, "notes_on_the_results": {"notes": ["Every transition is moved up by 0.81 eV, which without the coupling would make the least direct gap 4.97 eV, as in HSE06. The coupling narrows r²SCAN's least direct gap by 0.63 eV, to 3.54 eV, which the shift makes 4.35 eV. It narrows r²SCAN's band gap by 0.58 eV, and the same change turns the 4.87 eV in HSE06 into 4.28 eV.", "The polarisations' onsets lie close together: their spread, from where one reaches 1 per μm to where all do, is 0.06 eV.", "Up to 11 eV, the mean ε₂, smoothed by 0.1 eV, has peaks of 2.1 at 4.9 eV, 2.9 at 6.4 eV, 2.4 at 7.5 eV and 3.2 at 9.1 eV.", "Without the coupling, by the same functional and shift, absorption would reach 1 per μm at 4.97 eV, which is 0.10 eV above its band gap of 4.87 eV; the spread between polarisations would be 0.15 eV; the index at 589 nm would be 1.77; the Abbe number would be 29.6; a film's efficiency would be 0.0%.", "The remaining notes are on the crystal's structure and ground state.", "Without spin–orbit coupling, a wide gap in r²SCAN of an oxide of Bi is typically within about 10% of the measured edge of absorption."]}, "run_times": {"this_property": ["r²SCAN single point (24 atoms, 36 k-points): 18 s on 4 vCPUs (Intel Xeon).", "HSE06 single point with band energies (24 atoms, 18 k-points, bands at 7 k-points): 30 s on 16 vCPUs (Intel Xeon).", "r²SCAN+SOC single point with band energies (24 atoms, 36 k-points, with a search for the band edges over many further k-points): 76 s on 16 vCPUs (Intel Xeon).", "r²SCAN+SOC single point with independent-particle optics (24 atoms, 72 k-points, 576-point k-mesh for the optics, 340 bands): 16 min on 16 vCPUs (Intel Xeon).", "r²SCAN single point with independent-particle optics (24 atoms, 72 k-points, 576-point k-mesh for the optics, 170 bands): 3.8 min on 16 vCPUs (Intel Xeon).", "r²SCAN single point with independent-particle optics (24 atoms, 48 k-points, 24-point k-mesh for the optics, 170 bands, k·p interpolation between the k-points): 90 s on 4 vCPUs (Intel Xeon).", "Together these used 5.9 vCPU-hours."]}}